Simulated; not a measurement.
{"formula": "Ca4Te2SeS", "space_group": "P2/m", "property": "effective masses", "method": {"name": "r²SCAN+rVV10 without spin–orbit coupling or phonons, as the bare bands' conductivity masses, averaged over each edge's carriers at 300 K", "program": "The DFT code and BoltzTraP2 26.3.1", "known_error": "In our tests against HSE06 with spin–orbit coupling, r²SCAN's mean masses were 8% off for the electrons of 12 semiconductors and 13% off for the holes of nine, which were mostly too light."}, "notes": ["A carrier's mass is the harmonic mean over directions.", "The distance to the next band is the least at one k-point, among the states within 0.1 eV of the edge.", "Spin–orbit coupling on its heavy atoms can change the masses markedly.", "Coordinates of k are in the reciprocal axes of the conventional cell.", "The remaining notes are on the crystal's structure and ground state.", "The gap in r²SCAN+rVV10 is typically 20 to 30% too narrow, by our tests.", "With spin–orbit coupling a gap in r²SCAN+rVV10 is usually too narrow, so it needn't be nearer the real one than the gap without."], "values": {"electron_mass_mₑ": 0.41, "electron_masses_by_direction_mₑ": {"at 9° from [10−1]": 0.39, "along b": 0.42, "at 9° from [101]": 0.43}, "electron_density_of_states_mass_mₑ": 0.81, "effective_density_of_conduction_states_at_300_K_per_cm3": 1.8e+19, "conduction_bottom_at": "zone-boundary point k = (0.5, 0.5, −0.5)", "distance_to_the_next_conduction_band_eV": 0.02, "hole_mass_mₑ": 0.63, "hole_masses_by_direction_mₑ": {"along b": 0.5, "along a": 0.55, "normal to the ab plane": 1.1}, "hole_density_of_states_mass_mₑ": 0.87, "effective_density_of_valence_states_at_300_K_per_cm3": 2e+19, "valence_top_at": "Γ", "distance_to_the_next_valence_band_eV": 0.01}, "structure": {"cell": {"a": 7.418, "b": 4.283, "c": 7.459, "beta": 109.35}, "sites": [["Ca", "2m", 0.2477, 0, 0.7303], ["Ca", "2n", 0.2614, 0.5, 0.272], ["Te", "1a", 0, 0, 0], ["Te", "1e", 0.5, 0.5, 0], ["Se", "1f", 0, 0.5, 0.5], ["S", "1g", 0.5, 0, 0.5]], "relaxed_in": "r²SCAN+rVV10", "starting_structure": "a calculated one from the Alexandria database"}, "ground_state": {"method": "r²SCAN+rVV10", "program": "dft", "energy_above_hull_meV_per_atom": 40, "magnetic_order": "none"}, "notes_on_the_results": {"notes": ["The conduction band comes within 0.02 eV of its bottom at Γ too."]}, "run_times": {"this_property": ["r²SCAN+rVV10 single point with band energies, 5 runs (8 atoms, 48 k-points): from 9 s (bands at 72 k-points) to 15 s (bands at 320 k-points) on 16 vCPUs (AMD EPYC), summing to 57 s.", "r²SCAN+rVV10 single point with band energies (8 atoms, 48 k-points, bands at 18 k-points): 13 s on 4 vCPUs (AMD EPYC).", "BoltzTraP2, band interpolation and Boltzmann transport (8 atoms, 5 bands, 593 irreducible k-points): 25 s on 4 vCPUs (AMD EPYC).", "Together these used 18 vCPU-minutes."]}}